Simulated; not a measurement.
{"formula": "NaInBr4", "space_group": "P2_12_12_1", "property": "dielectric response", "method": {"name": "r²SCAN perturbation theory for the field, and r²SCAN+rVV10 finite displacements for the vibrations, at 0 K", "program": "dft", "known_error": "In our tests against measurements, in r²SCAN, electronic permittivities of main-group and closed-shell compounds were typically 4% too high (65 crystals), and static ones under 20 were 4% off (85, mostly measured at room temperature)."}, "notes": ["The indices and the reflectance, at normal incidence, hold well below the gap and above the vibrations, and the polarisability is by Clausius and Mossotti's relation. A single permittivity is a mean over directions, and the single index and the reflectance follow from the mean electronic permittivity. The principal indices are listed lowest first, and the birefringence is their spread.", "Tensors have x along a and y in the plane of a and b, and a Born tensor is that of the atom at its site's listed position, with a row for each direction of the field. An element's sites are numbered in the structure's order.", "The listed frequencies are harmonic, at Γ and transverse, with each degenerate set given once. Stability away from Γ wasn't calculated.", "The static permittivity is for a cell that keeps its shape, so it leaves out any part from a piezoelectric strain.", "The remaining notes are on the crystal's structure and ground state.", "The gap of a halide in r²SCAN+rVV10 is typically 25 to 35% too narrow, by our tests."], "structure": {"cell": {"a": 6.72, "b": 10.336, "c": 10.827}, "sites": [["Na", "4a", 0.0565, 0.0328, 0.145], ["In", "4a", 0.0289, 0.7431, 0.7867], ["Br", "4a", 0.1478, 0.5491, 0.9069], ["Br", "4a", 0.1527, 0.7529, 0.2086], ["Br", "4a", 0.1772, 0.9458, 0.8835], ["Br", "4a", 0.1876, 0.7427, 0.576]], "relaxed_in": "r²SCAN+rVV10", "starting_structure": "a measured one from the Crystallography Open Database"}, "values": {"static_permittivity": 6.98, "electronic_permittivity": 3.24, "ionic_permittivity": 3.74, "refractive_index": 1.8, "principal_refractive_indices": [1.787, 1.806, 1.811], "birefringence": 0.024, "reflectance_below_the_gap": 0.082, "electronic_polarisability_Å3_per_formula_unit": 19.2, "static_permittivity_tensor": [[6.55, 0, 0], [0, 7.48, 0], [0, 0, 6.91]], "electronic_permittivity_tensor": [[3.28, 0, 0], [0, 3.26, 0], [0, 0, 3.19]], "born_charges_e": [{"site": "Na", "mean": 1.23, "tensor": [[1.27, -0.14, 0.04], [0.07, 1.26, 0.2], [0.02, 0.03, 1.15]]}, {"site": "In", "mean": 2.7, "tensor": [[2.73, 0.05, -0.04], [0.11, 2.76, -0.03], [-0.03, -0.02, 2.6]]}, {"site": "Br1", "mean": -0.94, "tensor": [[-0.91, 0.18, -0.11], [0.26, -1.16, 0.2], [-0.17, 0.3, -0.75]]}, {"site": "Br2", "mean": -0.99, "tensor": [[-1.54, -0.01, 0], [-0.04, -0.81, 0.11], [0, 0.14, -0.6]]}, {"site": "Br3", "mean": -1.0, "tensor": [[-0.73, -0.15, -0.01], [-0.21, -1.26, -0.28], [-0.03, -0.34, -1.01]]}, {"site": "Br4", "mean": -1.0, "tensor": [[-0.83, -0.13, 0.21], [-0.12, -0.78, -0.1], [0.27, -0.07, -1.39]]}], "infrared_active_frequencies_cm-1": [30, 33, 37, 41, 41, 45, 45, 46, 51, 54, 56, 58, 58, 59, 60, 60, 65, 68, 70, 72, 73, 73, 75, 79, 82, 83, 83, 86, 91, 99, 107, 112, 114, 117, 118, 119, 152, 153, 160, 187, 189, 191, 217, 220, 225, 227, 229, 234, 236, 238, 245], "permittivity_that_each_adds": [0.0, 0.07, 0.07, 0.01, 0.57, 0.08, 0.02, 0.03, 0.26, 0.03, 0.06, 0.02, 0.08, 0.01, 0.03, 0.0, 0.03, 0.03, 0.25, 0.01, 0.03, 0.07, 0.01, 0.05, 0.04, 0.04, 0.04, 0.01, 0.06, 0.01, 0.35, 0.0, 0.01, 0.25, 0.39, 0.02, 0.19, 0.01, 0.08, 0.0, 0.0, 0.0, 0.05, 0.13, 0.01, 0.06, 0.13, 0.0, 0.02, 0.03, 0.01], "other_optical_frequencies_cm-1": [25, 35, 37, 42, 45, 50, 56, 68, 74, 83, 88, 105, 117, 151, 188, 214, 224, 238], "highest_polar_longitudinal_frequency_cm-1": 249}, "ground_state": {"method": "r²SCAN+rVV10", "program": "dft", "energy_above_hull_meV_per_atom": 35, "magnetic_order": "none"}, "notes_on_the_results": {"notes": ["Of the 3.74 that the ions add to the mean permittivity, 0.57 comes from the vibration at 41 cm⁻¹ (kinetic energy 89% Br), 0.39 from that at 118 cm⁻¹ (82% Na and 17% Br) and 0.35 from that at 107 cm⁻¹ (51% Br and 45% Na). The polar vibrations' mean frequency, weighted by what each adds and taken over inverse squares, is 66 cm⁻¹. That leaves out those under 37 cm⁻¹, which together add only 0.07.", "The lowest optical vibration's kinetic energy is 64% Br, 22% In and 14% Na, and the highest one's 53% Br and 46% In."]}, "run_times": {"this_property": ["r²SCAN+rVV10 finite-difference Γ-point phonons with their ground state (24 atoms, 16 k-points): 3.4 min on 16 vCPUs (Intel Xeon).", "r²SCAN DFPT permittivity and Born charges with their ground state (24 atoms, 16 k-points, further k-points of its own for the field's response): 29 s on 16 vCPUs (AMD EPYC).", "Together these used 62 vCPU-minutes."]}}